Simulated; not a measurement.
{"formula": "V2OF5", "space_group": "P1", "property": "refractive index and optical absorption", "method": {"name": "r²SCAN+U by independent particles, moved to HSE06's gap, without excitons, local fields, phonons or spin–orbit coupling", "program": "dft", "known_error": "We have no test on magnets, and in our tests on 54 other crystals with direct gaps over 1.2 eV, it missed the refractive index measured below the gap by 3% on average."}, "notes": ["In a magnet one shift for all transitions is crude, and those within an ion's own shell, which colour many such crystals, are missing.", "The onsets share the error of HSE06's gap. In our tests on seven magnetic oxides of Ti or V, HSE06's gap was 0.9 to 2.2 eV wider than the measured one.", "Coordinates of k are in the reciprocal axes of the conventional cell.", "The remaining notes are on the crystal's structure and ground state.", "In our tests on five chlorides and bromides, the gap in r²SCAN with a U was up to 1.5 eV too narrow. We have tested no fluoride, whose gap may be several eV too narrow.", "r²SCAN+U can choose the wrong magnetic order, or give one to a crystal that really has none."], "caution": "The crystal's structure or ground state is in some doubt; see the notes after the results.", "structure": {"cell": {"a": 5.113, "b": 5.102, "c": 13.264, "alpha": 90.24, "beta": 90.07, "gamma": 119.56}, "sites": [["V", "1a", 0, 0, 0], ["V", "1a", 0.0187, 0.9918, 0.5085], ["V", "1a", 0.3538, 0.6375, 0.3342], ["V", "1a", 0.3721, 0.6688, 0.8416], ["V", "1a", 0.677, 0.3321, 0.1752], ["V", "1a", 0.6971, 0.3009, 0.6671], ["O", "1a", 0.4256, 0.4245, 0.2589], ["O", "1a", 0.7199, 0.9255, 0.9235], ["O", "1a", 0.7671, 0.0848, 0.5935], ["F", "1a", 0.0059, 0.3859, 0.7645], ["F", "1a", 0.0126, 0.6022, 0.2596], ["F", "1a", 0.0785, 0.3235, 0.4235], ["F", "1a", 0.1113, 0.7332, 0.9291], ["F", "1a", 0.2884, 0.9163, 0.4226], ["F", "1a", 0.3107, 0.3373, 0.9261], ["F", "1a", 0.3576, 0.0699, 0.089], ["F", "1a", 0.3587, 0.2679, 0.5893], ["F", "1a", 0.4113, 0.9915, 0.757], ["F", "1a", 0.6124, 0.585, 0.7524], ["F", "1a", 0.6209, 0.0066, 0.2598], ["F", "1a", 0.6838, 0.7205, 0.4272], ["F", "1a", 0.7625, 0.6758, 0.0936], ["F", "1a", 0.9687, 0.2742, 0.0909], ["F", "1a", 0.967, 0.6696, 0.5956]], "relaxed_in": "r²SCAN+U (U = 1 eV on V)", "starting_structure": "a calculated one from the Materials Project"}, "values": {"refractive_index_at_long_wavelengths": 1.82, "electronic_permittivity": 3.32, "refractive_index_at_589_nm": 1.93, "refractive_index_at_589_nm_by_polarisation": {"at 47° from b": 1.68, "at 36° from a": 1.92, "at 45° from b": 2.15}, "birefringence_at_long_wavelengths": 0.355, "birefringence_at_589_nm": 0.476, "abbe_number": 7.8, "onset_of_direct_absorption_at_1_per_μm_eV": 2.94, "onset_above_band_gap_eV": 0.03, "onset_of_direct_absorption_at_10_per_μm_eV": 3.34, "direct_absorption_at_589_nm_per_μm": 0, "efficiency_of_an_ideal_solar_cell_0.5_μm_thick_by_direct_absorption_percent": 5.2}, "ground_state": {"method": "r²SCAN+U", "program": "dft", "energy_above_hull_meV_per_atom": 0, "magnetic_order": "ferrimagnetic", "kind_of_order_is_decided_in_this_method": false}, "notes_on_the_results": {"notes": ["Every transition is moved up by 1.44 eV, which makes the least direct gap 2.93 eV, as in HSE06. The band gap in HSE06 is 2.90 eV, and without phonons nothing is absorbed between the two.", "The transition across r²SCAN+U's least direct gap, at the zone-boundary point k = (0.5, 0, −0.5), is forbidden or nearly so: its Kane energy 2|p|²/m is under 0.01 eV. No transition at that point up to 3.0 eV higher has a mean Kane energy of 1 eV.", "Some polarisation reaches 1 per μm at 2.93 eV, and at 3.05 eV all of them do, a spread of 0.13 eV. The first polarisation lies at 31° from a and the last at 41° from b, 84° apart.", "Up to 10 eV, the mean ε₂, smoothed by 0.1 eV, has peaks of 6.5 at 3.6 eV, 1.9 at 6.3 eV and 2.7 at 7.4 eV.", "Sunlight (AM1.5G) offers 2.4 mA/cm² above the band gap of 2.90 eV, of which a film 500 nm thick on a mirror, with no reflection at its front, absorbs 2.2. With only the radiative loss of a perfect absorber with that gap, a film's efficiency would be 5.2%.", "The remaining notes are on the crystal's structure and ground state.", "The magnetic order is undecided, since the lowest states are too close to rank with confidence."]}, "run_times": {"this_property": ["HSE06 single point with band energies (24 atoms, 24 k-points, bands at 6 k-points, spin-polarised): 2.6 min on 16 vCPUs (AMD EPYC).", "r²SCAN+U single point with independent-particle optics (24 atoms, 160 k-points, 200 bands, k·p interpolation between the k-points, spin-polarised): 3.5 min on 16 vCPUs (AMD EPYC).", "r²SCAN+U single point with independent-particle optics (24 atoms, 160 k-points, 1 k-point for the optics, 61 empty bands, spin-polarised): 6.3 min on 16 vCPUs (AMD EPYC).", "Together these used 3.3 vCPU-hours."]}}